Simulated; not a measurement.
{"formula": "Rb3Y3PuS8", "space_group": "R-3m", "property": "relaxed structure and formation energy", "method": {"name": "r²SCAN+rVV10", "program": "dft", "known_error": "On compounds of Pa to Cm in our tests, with or without rVV10, it missed over 50 measured formation enthalpies by 0.07 to 0.08 eV per atom and 147 volumes by 2.2% on average."}, "notes": ["A learned potential took the relaxation's first steps, and DFT finished it. No distortion of lower symmetry was looked for, except any that an order of spins or orbitals brings, so the crystal may be unstable against one.", "The values with spin–orbit coupling rest on a further run, with no atom moved and the spins started along c. All the others leave it out. With Pa to Cm we haven't tested the coupling's effect on the formation energy against measurement, and it can differ much between functionals and between programs.", "The hull is built from a list of measured and predicted phases of these elements, in the same method. Most of those were relaxed by a learned potential and then loosely by DFT, which in a few left the potential's cell as it was.", "In our tests the cohesive energies of 22 transition metals missed by 0.4 eV per atom on average, and a compound carries its elements' errors in proportion.", "In our tests the cohesive energies of Th to Cm missed by up to 1 eV per atom.", "The density takes Pu's mass number as 244.", "A label such as S1 counts that element's sites, in the structure's order.", "The formation energy is relative to bcc Rb, hcp Y (ferromagnetic in r²SCAN+rVV10, unlike the real metal; the moments lower that metal by about 40 meV per Y atom), distorted δ-Pu (not its usual form, antiferromagnetic in r²SCAN+rVV10, unlike the real metal) and orthorhombic S₈.", "Our list of phases has no other structure of this formula, so none was compared.", "A partly filled 5f shell has several states in r²SCAN, and a calculation can end in one that is up to 0.1 eV per atom above the lowest, with another gap and another ranking of the magnetic orders.", "The moments on plutonium are the spins alone, without the orbital moment, which opposes the spin and is usually as large or larger. The real moments on plutonium, and their order, may be quite different, or they may vanish.", "Plutonium has no stable isotope, so this crystal is radioactive.", "With spin–orbit coupling a gap in r²SCAN+rVV10 is usually too narrow, so it needn't be nearer the real one than the gap without.", "r²SCAN+rVV10 can choose the wrong magnetic order, or give one to a crystal that really has none."], "caution": "Some of these results are doubtful; see the notes after them.", "structure": {"cell": {"a": 8.03, "c": 23.124}, "sites": [["Rb", "9d", 0.5, 0, 0.5], ["Y", "9e", 0.5, 0, 0], ["Pu", "3a", 0, 0, 0], ["S", "6c", 0, 0, 0.2692], ["S", "18h", 0.1641, 0.8359, 0.0629]], "relaxed_in": "r²SCAN+rVV10", "before_relaxation": {"source": "a calculated one from the Alexandria database", "space_group": "R-3m", "cell": {"a": 8.092, "c": 23.427}, "sites": [["Rb", "9d", 0.5, 0, 0.5], ["Y", "9e", 0.5, 0, 0], ["Pu", "3a", 0, 0, 0], ["S", "6c", 0, 0, 0.2697], ["S", "18h", 0.1633, 0.8367, 0.062]]}}, "values": {"formation_energy_eV_per_atom": -2.098, "energy_above_hull_meV_per_atom": 16, "cohesive_energy_eV_per_atom": 5.02, "band_gap_eV": 0.85, "gap_is_direct": false, "least_direct_gap_eV": 0.98, "density_g_per_cm3": 3.95, "volume_Å3_per_atom": 28.69, "magnetic_order": "ferromagnetic", "kind_of_order_is_decided_in_this_method": false, "net_moment_μB_per_formula_unit": 4.0, "formation_energy_with_spin_orbit_eV_per_atom": -2.105, "band_gap_with_spin_orbit_eV": 0.65, "dimensions_of_bonding": 3, "is_polar": false, "nearest_neighbours_Å": {"Pu–S": 2.71, "Y–S": 2.75, "Rb–S": 3.32}, "neighbours": {"Rb": "6 S at 3.32 Å", "Y": "6 S at 2.75 Å [YS₆ octahedron, angles 84 to 96°]", "Pu": "6 S at 2.71 Å [PuS₆ octahedron, angles 86 to 94°]", "S1": "3 Y at 2.75 Å and 3 Rb at 3.32 Å", "S2": "1 Pu at 2.71 Å, 2 Y at 2.75 Å and 2 Rb at 3.32 Å"}, "lowest_mixture_of_other_formulas": [{"formula": "RbYS2", "space_group": "R-3m", "share_of_atoms": 0.759, "formation_energy_eV_per_atom": -2.182, "structure_is_from": "the Materials Project"}, {"formula": "Pu3S5", "space_group": "Pnma", "share_of_atoms": 0.123, "formation_energy_eV_per_atom": -2.043, "structure_is_by_analogy": true}, {"formula": "RbPu2S6", "space_group": "Immm", "share_of_atoms": 0.092, "formation_energy_eV_per_atom": -1.566, "structure_is_by_analogy": true}, {"formula": "Y2S3", "space_group": "Pnma", "share_of_atoms": 0.026, "formation_energy_eV_per_atom": -2.427, "structure_is_from": "the Materials Project"}], "energy_above_that_mixture_meV_per_atom": 16}, "notes_on_the_results": {"notes": ["Through its 6 S, Y shares edges with 4 Y and 2 Pu. Through its 6 S, Pu shares edges with 6 Y. That count leaves out Rb.", "The Y₂S₃ in the mixture lies 10 meV per atom below a measured form, which is in space group P2_1/m (COD 4030479).", "The relaxed crystal is itself among the listed phases, one from Alexandria.", "The magnetic order is undecided, since the lowest states are too close to rank with confidence.", "The gap depends on the order: in r²SCAN+rVV10 and on the same k-points, another state, with opposed spins and no net moment, has a gap that is 0.14 eV wider.", "The band gap is indirect, from Γ to the zone-boundary point k = (0, 0.5, 1). Both edges of the gap belong to the majority spin. The least direct gap within one spin lies at the zone-boundary point k = (0, 0.5, 1). r²SCAN puts the filled 5f levels of plutonium too high and the empty ones too low, so the real gap may be much wider than r²SCAN's. Here k is in the reciprocal axes of the conventional cell.", "A run with spin–orbit coupling can settle in several states, so it was started both afresh and from the saved density of a run without the coupling. The start from the density gives the values with the coupling, since it ended 36 meV per Pu atom below the fresh start, which had a gap of 0.95 eV. These starts can't rule out a still lower state. Each run that read the density was on the DFT code, and its time includes a repeat of the run that saved it."]}, "run_times": {"relaxation_and_ground_state": ["The learned potential PET-OMat, first guess at the structure, which DFT may not use (15 atoms): 10 s on 4 vCPUs (AMD EPYC).", "r²SCAN+rVV10 single point, 3 runs (15 atoms, spin-polarised): from 92 s (3×3×3 k-mesh, light settings) to 2.6 min (25 k-points) on 4 vCPUs (Intel Xeon), summing to 5.9 min.", "r²SCAN+rVV10 single point, 9 runs (spin-polarised): from 37 s (30 atoms, 16 k-points, light settings) to 7.2 min (30 atoms, 64 k-points) on 16 vCPUs, summing to 15 min.", "r²SCAN+rVV10 relaxation, 2 runs (spin-polarised, 5 steps): 1.8 min (15 atoms, 4×4×4 k-mesh) and 4.1 min (30 atoms, 30 k-points) on 16 vCPUs (Intel Xeon).", "r²SCAN+rVV10 single point with band energies, 3 runs (15 atoms, spin-polarised): from 33 s (3×3×3 k-mesh, bands at 13 k-points) to 64 s (96 k-points, bands at 86 k-points) on 16 vCPUs (AMD EPYC), summing to 2.4 min.", "r²SCAN+rVV10+SOC single point with band energies, 2 runs (15 atoms, 3×3×3 k-mesh): 5.0 min (bands at 13 k-points) and 12 min (with a search for the band edges over many further k-points) on 16 vCPUs.", "r²SCAN+rVV10+SOC single point with band energies, 2 runs (15 atoms, 3×3×3 k-mesh): 13 min (bands at 13 k-points) and 45 min (with a search for the band edges over many further k-points) on 4 vCPUs (Intel Xeon).", "Together these used 15 vCPU-hours."]}}